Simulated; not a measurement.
{"material": "amorphous SiO₂/largely crystalline HfO₂ with an oxide layer of 50% Ga and 50% Zr", "family": "dipole layers between amorphous silica and largely crystalline hafnia", "design": {"dopant": "Zr", "codopant": "Ga", "share": 50}, "added_cations_1e14_per_cm2": {"Ga": 3.63, "Zr": 3.63}, "method": "Learned potentials made this structure. NEP89 quenched the two films, and PET-MAD relaxed them, and then, with every mass set to 25 u, melted the middle of the stack at 5000 K, held it at 3200 K for 4.5 ps, cooled it to 1400 K in 9 ps and then to 100 K, and relaxed it. r²SCAN at 500 eV (PAW, Γ point, dipole correction) then relaxed it for up to 12 steps, towards 0.12 eV/Å. Atoms tagged 0 stayed where the potentials put them, and those tagged 2 moved as one body. The undoped stacks' and crystalline oxides' values were calculated beforehand in the DFT code, with the same PAW files. A threshold shift is the vacuum step of a blank, which is the same stack with a layer of HfO₂, less this stack's.", "check_against_measurements": "This method missed its check: for six elements, differences between mean shifts were 0.32 V off, where 0.25 was allowed and predicting no change gives 0.44. That supports a large change's direction, and not its size. The other quantities are unchecked. No measured shift was compared for Ga. No measured shift was compared for Zr.", "limits": "There is no silicon channel, gate metal or fixed charge, and the layer was put at the interface by hand. The potentials have no explicit long-range electrostatics. PET-MAD's energies favour large dipoles more than r²SCAN's do, so it probably exaggerates differences between layers. The slab's free faces can set its gap. The melt's height is fixed by an assumed volume for each oxide, which the added thickness mostly repeats.", "note": "This is one small glass. Its step scatters from glass to glass by 0.6 to 1.2 V, depending on the layer, so only the mean of many is a prediction. A state's shares are as the DFT code divides it among the atoms, and another division would give other shares.", "zero_of_the_shifts": "The blank only adds HfO₂ to HfO₂, which should shift nothing, yet its vacuum step lies 0.26 ± 0.05 V from that of the stack with no layer, for an unknown cause. So the zero of these shifts is unsure by about that much, and those from the blank were mostly more negative than the measured ones.", "threshold_shift_of_all_cells_V": {"mean": 0.006, "standard_error": 0.062, "cells": 125, "mean_from_the_stack_with_no_layer": 0.278}, "r2SCAN": {"vacuum_step_hafnia_less_silica_eV": -1.773, "slab_gap_eV": 4.228, "highest_filled_state_shares": {"O": 0.94, "Si": 0.0, "Hf": 0.06, "Zr": 0.0, "Ga": 0.01}, "lowest_empty_state_shares": {"O": 0.4, "Si": 0.0, "Hf": 0.56, "Zr": 0.02, "Ga": 0.02}, "threshold_shift_V": 0.248, "largest_force_left_eV_per_angstrom": 0.088, "dopants": {"Ga": {"effective_coordination_number": 3.94, "oxygen_bond_angstrom": 1.87, "share_of_its_oxygens_on_Si": 0.47, "share_of_its_oxygens_on_Hf": 0.47}, "Zr": {"effective_coordination_number": 5.09, "oxygen_bond_angstrom": 2.062, "share_of_its_oxygens_on_Si": 0.22, "share_of_its_oxygens_on_Hf": 0.72}}, "Si_O_Si_bridges": 42, "oxygens_on_one_Si": 12, "O_O_bonds": 0}, "structure_from_the_learned_potentials": {"cell_angstrom": [10.5, 10.5, 29.0], "elements": "O Si Si O O O Si O O O O Si O Si Si O Si Si O O O Si Si O O O O O O O O O Si O O O Si Si O O O Si O O O O Si O Si O Si O O O O Si O O Si Si O O Si Si O O Si O Si O O O Hf O O Hf O O Hf O O O Hf Hf Hf O O Hf O O Hf O O Hf O O O Hf O O O O O O Hf Hf O O O O O O O O O O O Hf Hf O O O O O O Hf Hf O O Hf O O Hf Hf Hf O O O O Hf O Hf Hf Hf Zr O O O Ga Zr Ga O O Ga O O O O Zr Ga O Zr O O O O", "tags": "1101111001111010111110111011011110010100000000110000011001111100100100001221221122211221221112221111111221112112122212211121221222112222211112211111111111111111111111", "positions_angstrom": [[1.506, 2.264, 9.425], [1.776, 8.565, 9.511], [0.545, 3.571, 8.899], [0.766, 2.426, 17.056], [0.206, 4.525, 10.166], [8.442, 2.8, 11.563], [3.461, 5.284, 14.722], [4.433, 6.752, 5.313], [5.133, 9.379, 5.808], [7.984, 8.871, 9.97], [4.787, 5.396, 9.524], [9.96, 5.83, 10.827], [7.299, 0.802, 12.592], [8.955, 9.348, 6.949], [6.732, 8.562, 10.984], [5.259, 4.156, 5.368], [0.688, 8.007, 12.871], [8.02, 7.835, 13.705], [2.082, 8.861, 12.323], [4.056, 1.367, 10.008], [8.791, 5.317, 11.831], [8.358, 6.497, 8.203], [1.479, 10.338, 12.803], [4.078, 6.088, 13.463], [1.94, 4.742, 14.578], [4.256, 7.725, 7.75], [9.166, 6.548, 9.61], [0.408, 6.797, 11.746], [6.817, 6.023, 8.126], [6.406, 4.378, 12.479], [9.553, 7.316, 13.899], [7.497, 8.693, 12.455], [5.408, 0.5, 9.603], [9.848, 2.943, 7.925], [9.446, 10.3, 8.163], [6.055, 7.113, 11.143], [4.066, 5.213, 5.746], [2.427, 1.078, 10.167], [5.896, 3.523, 7.779], [5.955, 1.586, 5.853], [10.474, 4.151, 5.636], [6.244, 3.152, 6.233], [1.408, 8.662, 7.986], [2.59, 8.597, 5.745], [10.284, 9.016, 6.024], [8.441, 7.936, 7.523], [7.655, 4.198, 11.495], [9.209, 0.514, 10.682], [6.064, 0.06, 6.467], [7.864, 3.404, 6.046], [1.165, 8.214, 6.453], [2.559, 4.74, 5.299], [1.379, 4.453, 7.802], [6.735, 1.355, 10.042], [1.814, 0.981, 11.689], [1.242, 4.994, 6.25], [0.971, 6.608, 6.282], [2.654, 7.101, 9.543], [7.898, 1.333, 11.189], [9.382, 9.719, 9.724], [5.572, 9.621, 10.508], [7.169, 4.271, 9.953], [9.262, 3.897, 6.711], [3.867, 6.323, 8.539], [2.497, 10.008, 9.706], [5.434, 0.229, 7.967], [4.122, 8.143, 6.152], [0.226, 8.863, 10.129], [6.134, 4.733, 8.84], [9.126, 5.378, 7.352], [7.634, 10.082, 6.31], [3.843, 5.244, 7.346], [5.335, 2.821, 16.311], [5.56, 7.662, 21.884], [5.559, 10.385, 21.691], [1.755, 0.722, 16.237], [9.059, 7.661, 21.883], [7.311, 5.175, 23.646], [1.919, 8.51, 19.895], [7.209, 3.845, 16.112], [9.062, 10.385, 21.692], [0.309, 2.735, 23.696], [9.059, 3.882, 23.273], [9.078, 3.105, 19.711], [7.584, 5.923, 18.345], [3.808, 5.176, 23.646], [9.058, 2.411, 21.883], [3.857, 5.868, 18.146], [3.809, 7.984, 23.698], [7.309, 2.734, 23.701], [7.386, 0.333, 18.484], [3.562, 1.736, 16.652], [9.504, 4.596, 14.93], [9.061, 9.132, 23.274], [0.31, 7.984, 23.697], [0.31, 10.426, 23.648], [7.478, 9.343, 19.858], [1.693, 2.493, 19.091], [0.613, 6.769, 20.125], [5.708, 6.863, 18.083], [0.365, 4.021, 19.697], [5.734, 9.665, 18.111], [9.167, 7.328, 18.473], [0.308, 5.176, 23.646], [2.06, 3.882, 23.272], [0.547, 5.693, 18.486], [0.592, 9.366, 16.255], [4.453, 4.074, 15.128], [7.309, 10.424, 23.648], [3.942, 6.764, 20.01], [7.954, 6.603, 16.411], [9.061, 5.135, 21.688], [4.973, 4.149, 18.123], [2.06, 10.384, 21.691], [5.56, 5.136, 21.69], [5.56, 2.411, 21.885], [7.286, 1.695, 20.135], [5.56, 3.882, 23.273], [7.309, 6.547, 22.172], [3.782, 9.357, 19.655], [2.285, 4.592, 18.312], [0.191, 9.309, 19.765], [2.06, 2.41, 21.883], [2.187, 7.398, 18.143], [3.81, 2.735, 23.699], [3.809, 1.295, 22.174], [5.655, 3.009, 19.702], [7.31, 7.984, 23.7], [2.059, 5.136, 21.689], [2.06, 9.132, 23.273], [0.146, 1.655, 20.057], [5.766, 1.699, 18.135], [0.309, 6.546, 22.172], [5.56, 9.132, 23.274], [0.308, 1.296, 22.173], [2.059, 7.662, 21.881], [3.809, 10.426, 23.649], [9.285, 4.643, 17.954], [8.574, 9.848, 17.3], [4.04, 0.335, 18.193], [3.206, 9.648, 16.589], [7.309, 1.296, 22.174], [3.809, 6.547, 22.172], [5.619, 8.227, 19.623], [9.38, 3.002, 16.387], [8.633, 2.041, 18.027], [3.476, 6.32, 16.086], [3.746, 1.982, 19.816], [5.623, 6.036, 12.563], [2.127, 8.016, 16.141], [7.763, 5.294, 15.121], [0.394, 6.607, 16.501], [1.851, 0.474, 14.255], [9.102, 8.488, 19.999], [7.288, 4.202, 19.519], [6.232, 1.252, 15.435], [10.483, 9.555, 13.021], [7.221, 6.847, 20.11], [7.693, 0.46, 14.463], [0.44, 5.762, 14.777], [7.029, 6.531, 13.903], [9.299, 8.233, 16.504], [1.431, 7.359, 14.227], [1.993, 0.562, 18.381], [7.919, 8.935, 14.928], [9.198, 1.528, 15.102]]}, "structure_after_r2SCAN": {"cell_angstrom": [10.5, 10.5, 29.0], "elements": "O Si Si O O O Si O O O O Si O Si Si O Si Si O O O Si Si O O O O O O O O O Si O O O Si Si O O O Si O O O O Si O Si O Si O O O O Si O O Si Si O O Si Si O O Si O Si O O O Hf O O Hf O O Hf O O O Hf Hf Hf O O Hf O O Hf O O Hf O O O Hf O O O O O O Hf Hf O O O O O O O O O O O Hf Hf O O O O O O Hf Hf O O Hf O O Hf Hf Hf O O O O Hf O Hf Hf Hf Zr O O O Ga Zr Ga O O Ga O O O O Zr Ga O Zr O O O O", "tags": "1101111001111010111110111011011110010100000000110000011001111100100100001221221122211221221112221111111221112112122212211121221222112222211112211111111111111111111111", "positions_angstrom": [[1.527, 2.281, 9.393], [1.805, 8.581, 9.503], [0.545, 3.571, 8.899], [0.742, 2.378, 16.898], [0.192, 4.507, 10.164], [8.488, 2.812, 11.527], [3.439, 5.231, 14.541], [4.433, 6.752, 5.313], [5.133, 9.379, 5.808], [8.007, 8.889, 9.952], [4.788, 5.396, 9.53], [9.954, 5.817, 10.795], [7.251, 0.844, 12.5], [8.955, 9.348, 6.949], [6.743, 8.595, 10.938], [5.259, 4.156, 5.368], [0.7, 8.004, 12.754], [8.005, 7.824, 13.624], [2.09, 8.842, 12.185], [4.08, 1.404, 9.984], [8.792, 5.328, 11.815], [8.358, 6.497, 8.203], [1.495, 10.313, 12.692], [4.052, 6.035, 13.283], [1.913, 4.713, 14.393], [4.256, 7.725, 7.75], [9.164, 6.56, 9.603], [0.427, 6.78, 11.668], [6.817, 6.023, 8.126], [6.437, 4.364, 12.473], [9.541, 7.305, 13.785], [7.482, 8.75, 12.423], [5.426, 0.537, 9.582], [9.848, 2.943, 7.925], [9.446, 10.3, 8.163], [6.096, 7.133, 11.074], [4.066, 5.213, 5.746], [2.454, 1.098, 10.109], [5.896, 3.523, 7.779], [5.955, 1.586, 5.853], [10.474, 4.151, 5.636], [6.244, 3.152, 6.233], [1.408, 8.662, 7.986], [2.59, 8.597, 5.745], [10.284, 9.016, 6.024], [8.441, 7.936, 7.523], [7.679, 4.192, 11.475], [9.228, 0.53, 10.668], [6.064, 0.06, 6.467], [7.864, 3.404, 6.046], [1.165, 8.214, 6.453], [2.559, 4.74, 5.299], [1.379, 4.453, 7.802], [6.766, 1.396, 9.97], [1.825, 0.983, 11.621], [1.242, 4.994, 6.25], [0.971, 6.608, 6.282], [2.666, 7.104, 9.538], [7.915, 1.362, 11.126], [9.405, 9.732, 9.715], [5.591, 9.666, 10.494], [7.175, 4.274, 9.948], [9.262, 3.897, 6.711], [3.867, 6.323, 8.539], [2.537, 10.029, 9.646], [5.434, 0.229, 7.967], [4.122, 8.143, 6.152], [0.25, 8.887, 10.121], [6.134, 4.733, 8.84], [9.126, 5.378, 7.352], [7.634, 10.082, 6.31], [3.843, 5.244, 7.346], [5.313, 2.781, 16.157], [5.554, 7.579, 21.686], [5.553, 10.302, 21.492], [1.721, 0.671, 16.104], [9.053, 7.579, 21.684], [7.305, 5.093, 23.447], [1.928, 8.444, 19.714], [7.193, 3.819, 15.967], [9.056, 10.302, 21.493], [0.303, 2.652, 23.497], [9.054, 3.8, 23.074], [9.079, 3.046, 19.523], [7.559, 5.842, 18.152], [3.803, 5.093, 23.447], [9.052, 2.328, 21.684], [3.846, 5.807, 17.949], [3.803, 7.901, 23.499], [7.303, 2.651, 23.502], [7.378, 0.279, 18.289], [3.554, 1.681, 16.491], [9.483, 4.56, 14.763], [9.055, 9.049, 23.076], [0.304, 7.901, 23.499], [0.304, 10.344, 23.45], [7.472, 9.274, 19.664], [1.689, 2.445, 18.911], [0.606, 6.706, 19.935], [5.69, 6.81, 17.883], [0.365, 3.967, 19.517], [5.734, 9.608, 17.927], [9.154, 7.254, 18.311], [0.302, 5.094, 23.447], [2.054, 3.799, 23.074], [0.542, 5.631, 18.3], [0.597, 9.308, 16.123], [4.424, 4.018, 14.959], [7.303, 10.342, 23.449], [3.928, 6.69, 19.819], [7.962, 6.543, 16.246], [9.055, 5.053, 21.49], [4.969, 4.094, 17.948], [2.054, 10.302, 21.492], [5.554, 5.053, 21.491], [5.554, 2.328, 21.687], [7.284, 1.617, 19.946], [5.554, 3.8, 23.074], [7.303, 6.464, 21.974], [3.788, 9.289, 19.472], [2.282, 4.524, 18.119], [0.198, 9.236, 19.578], [2.054, 2.327, 21.684], [2.191, 7.322, 17.963], [3.804, 2.652, 23.5], [3.803, 1.213, 21.975], [5.656, 2.94, 19.527], [7.304, 7.901, 23.501], [2.053, 5.053, 21.491], [2.054, 9.049, 23.075], [0.133, 1.598, 19.856], [5.756, 1.647, 17.962], [0.303, 6.463, 21.973], [5.554, 9.049, 23.076], [0.302, 1.213, 21.974], [2.053, 7.579, 21.683], [3.804, 10.343, 23.45], [9.28, 4.582, 17.791], [8.614, 9.812, 17.156], [4.043, 0.276, 18.009], [3.209, 9.596, 16.432], [7.303, 1.213, 21.976], [3.803, 6.464, 21.973], [5.614, 8.16, 19.427], [9.356, 2.959, 16.204], [8.605, 1.999, 17.834], [3.467, 6.267, 15.899], [3.745, 1.928, 19.647], [5.631, 6.021, 12.448], [2.139, 7.972, 15.983], [7.741, 5.25, 14.94], [0.393, 6.548, 16.331], [1.9, 0.401, 14.144], [9.1, 8.437, 19.815], [7.278, 4.129, 19.334], [6.271, 1.202, 15.35], [10.5, 9.542, 12.927], [7.203, 6.77, 19.915], [7.696, 0.406, 14.335], [0.416, 5.731, 14.598], [6.99, 6.547, 13.797], [9.308, 8.177, 16.373], [1.436, 7.343, 14.094], [1.994, 0.506, 18.219], [7.92, 8.894, 14.863], [9.224, 1.473, 14.932]]}, "run_times": ["melt and quench of 2 cells with the learned potential PET-MAD, 64 runs (166 atoms): 2,154 to 4,766 s each on 4 vCPUs (AMD EPYC, Intel Xeon).", "r²SCAN relaxation, 128 runs (166 atoms): 99 to 749 s each on 16 vCPUs (AMD EPYC, Intel Xeon).", "HSE06 single point, 4 runs (166 atoms): 464 to 892 s each on 16 vCPUs (AMD EPYC, Intel Xeon)."]}